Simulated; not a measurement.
{"formula": "VSbO2", "space_group": "C2/m", "property": "plasma frequency and Fermi velocity", "method": {"name": "r²SCAN+U (U = 1 eV on V)", "program": "The DFT code and BoltzTraP2 26.3.1", "known_error": "In our tests on 28 metals, its plasma frequencies missed the measured ones by 13% in the median and were mostly too high, most of all in the magnets Fe and FeSn, at 1.7 and 2.6 times the measured."}, "notes": ["BoltzTraP2 interpolated the bands from 1009 irreducible k-points. The sums over the Fermi surface are at 300 K, without spin–orbit coupling. The plasma frequency is Drude's, unscreened. All electrons are taken to have one mean free path λ, which isn't calculated. Correlations that make electrons heavier are left out.", "These figures depend on the U, and this method can leave a real Mott insulator metallic.", "These are the figures of the magnetic order that is given, and can change much with that order.", "The remaining notes are on the crystal's structure and ground state.", "r²SCAN+U can choose the wrong magnetic order, or give one to a crystal that really has none.", "With a U, an order of the d orbitals can distort a crystal far more than it really does."], "caution": "The crystal's structure or ground state is in some doubt; see the notes after the results.", "structure": {"cell": {"a": 5.568, "b": 3.063, "c": 6.753, "beta": 106.02}, "sites": [["V", "2a", 0, 0, 0], ["Sb", "2d", 0, 0.5, 0.5], ["O", "4i", 0.3868, 0, 0.1541]], "relaxed_in": "r²SCAN+U (U = 1 eV on V)", "starting_structure": "a calculated one from the Alexandria database"}, "values": {"plasma_frequency_eV": 6.3, "rms_fermi_velocity_1e5_m_per_s": 8.53, "resistivity_times_mean_free_path_1e-16_ohm_m2": 14.1, "lowest_plasma_frequency_eV": 1.33, "highest_plasma_frequency_eV": 7.69, "resistivity_times_mean_free_path_along_best_axis_1e-16_ohm_m2": 9.68, "resistivity_times_mean_free_path_along_worst_axis_1e-16_ohm_m2": 101, "spin_polarisation_of_current_percent": -19}, "ground_state": {"method": "r²SCAN+U", "program": "dft", "energy_above_hull_meV_per_atom": 183, "magnetic_order": "ferromagnetic", "kind_of_order_is_decided_in_this_method": false}, "notes_on_the_results": {"notes": ["The plasma frequency is 7.69 eV along b, 7.63 along a and 1.33 normal to the ab plane, with a root mean square of 6.30.", "The resistivity times λ is 9.68 × 10⁻¹⁶ Ω m² along b, 10.1 at 3° from a and 101 at 3° from the normal to the ab plane, with a harmonic mean of 14.1.", "The mean plasma frequency is 4.01 eV for the majority spin and 4.86 eV for the minority spin, which add in squares. In these sums the two spins have 0.24 and 0.05 states per eV and atom, with root-mean-square velocities of 5.98 and 15.7 × 10⁵ m/s. With one relaxation time, the current's spin polarisation is 19%, in favour of the minority spin.", "The remaining notes are on the crystal's structure and ground state.", "The crystal's relaxation began in space group R-3m with 4 atoms in the primitive cell, and didn't keep that symmetry.", "The magnetic order is undecided, since the lowest states are too close to rank with confidence.", "The crystal comes out as a metal with its U, which suits insulators: a U favours moments, and an order of charges or orbitals that would open a gap can be missed."]}, "run_times": {"this_property": ["r²SCAN+U single point with band energies, 3 runs (4 atoms, 3,840 k-points, spin-polarised): from 20 s (bands at 368 k-points) to 22 s (bands at 1,009 k-points) on 16 vCPUs (AMD EPYC), summing to 63 s.", "BoltzTraP2, band interpolation and Boltzmann transport, 2 runs (4 atoms, 5 bands): 13 s (368 irreducible k-points) and 15 s (1,009 irreducible k-points) on 4 vCPUs (Intel Xeon).", "Together these used 19 vCPU-minutes."]}}